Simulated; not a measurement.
{"step": "Mo(NH2)Cl4* → Mo(NH)Cl4* + H*", "face": "β-Mo₂N(001)", "about": "Part of a network of reactions for the thermal atomic layer deposition of Mo2N on itself. The slab was cut from the crystal at rev-vdW-DF2's lattice (a = 4.244, c = 7.987 Å), and is 10.3 Å thick, with its lowest 67% of atoms held and Mo and N outermost. In rev-vdW-DF2 it had the lowest surface energy of 12 endings with the film's own formula, of 8 low-index faces that aren't polar, each in its smallest cell. In rev-vdW-DF2's tests of this slab with Cl, CO and an adatom, a finer k-mesh than the energies' moved an energy of adsorption by up to 0.03 eV (1.3%), a wider cell (where the site was the same) by 0.01 eV (0.4%), and more held layers by 0.01 eV (0.6%), where the percentages are of those energies' mean size. In rev-vdW-DF2 3.5% of the bulk crystal's phonon modes are imaginary, down to 125i cm⁻¹, so it may distort, though this slab didn't. By that functional's static energies this ending would take up more N wherever the film is stable, so a lone fragment here binds to a face that would probably be partly covered. Vibrations are taken on a rigid slab, so by the reduced mass the stretch of a bond to one of its N, other than H's, can be a quarter or more too low. The film is taken to be this form of the crystal, though it may grow in another, or be amorphous.", "method": "Plane-wave PAW DFT in our DFT code. rev-vdW-DF2 made the structures and vibrations, from starts that learned potentials proposed, and r²SCAN+rVV10, optB88-vdW and RPBE are single points on those structures. optB88-vdW is close kin to rev-vdW-DF2, so their agreement shows little, and RPBE has no dispersion, so it binds large fragments too weakly. A star marks what is adsorbed. Each fragment is alone in its cell on a clean face, where a film that grows is crowded and rough. Energies are electronic, with no zero-point energy unless they say so. The slab is Mo72N36, with its lowest 72 atoms held, in a cell of 1.08 nm² by 27.5 Å, with a dipole correction. Its k-mesh is 2×2 shifted for structures and 3×3 shifted for energies, which are extrapolated from a Gaussian smearing of 0.2 eV. Each energy had a search for lower electronic states. rev-vdW-DF2's also tested for a magnet, and the other methods have spin only where it found one. Wavenumbers are with the slab held still, so by the reduced mass the stretch of a bond to one of its atoms is too low, by up to about half where that atom is much the lighter. Reactants and products are each at their lowest found, and apart, from runs that aren't among those timed here. Atoms count as bonded within 1.22 times the sum of their covalent radii plus 0.1 Å, and hollows of different stacking aren't told apart.", "search": "The learned potential PET-MAD began 18 scans and 40 guesses with the bonds half made, and refined the lowest, which it also tried at 24 other places. Another learned potential climbed from 32 copies of the lowest tops. DFT tried 2 of the lowest paths, and a lower one may exist. Moves between sites and conformers are taken to be faster than the step. One calculator jumped between all these structures, which is the likely cause of any warning on its trajectory's energy.", "known_errors": ["Against 15 barriers of small molecules on Ru, Rh, Ir and NiAl, derived from measurements (three are those of functionals that match molecular beams, one of them RPBE), the mean absolute error was 0.41 eV (46% of the mean size) in rev-vdW-DF2, 0.50 (55%) in r²SCAN+rVV10, 0.35 (39%) in optB88-vdW and 0.16 (18%) in RPBE. On average rev-vdW-DF2 put the 7 from the gas 0.56 eV (77%) too low, the 5 splittings on the surface 0.29 eV (31%) too low and the 3 recombinations 0.28 eV (22%) too high. In rev-vdW-DF2, 29 differences between them of over 0.2 eV (0.87 on average) were 58% off, and 86% had the right sign. So rev-vdW-DF2 missed our pass mark (0.2 eV and 25%, with differences under 50% off and 85% right in sign). RPBE met it. Trends between faces are barely tested. No measured case had a halogen, a precursor or a large ligand, or was on Mo or a silicide.", "In all 26 whole reactions that were checked against tabulated enthalpies (of metal halides, carbonyls and RuO₄), all four methods put the way from the gaseous precursor to the film too far uphill, by a mean 1.6 to 1.9 eV a molecule (47% to 57% of the mean size). Their spread doesn't show this error, and how it's shared among the steps is unknown.", "A random 162 steps were searched again on PET-MAD alone, about three times as hard and from another seed. In rev-vdW-DF2 its top was over 0.1 eV lower (about 14% of a typical barrier) in 24, and that much higher in 11. Only 10 of the lower ones were converged saddles that lead to the products, and those were at most 0.5 eV lower.", "As a test of the program alone, VASP made r²SCAN+rVV10 single points on the same structures for 1099 steps of smaller fragments without spin. Its barriers differed from our DFT code's by a mean 0.004 eV (0.6% of their mean size), and by at most 0.03."], "outcome": "The top is a saddle that was converged on DFT's forces, with a negative curvature along its mode. DFT relaxations from its two sides gave the structures before and after it. Those could stop at 0.05 eV/Å, so either may be a shelf and no true minimum.", "top_above_the_reactants_eV": {"rev-vdW-DF2": 1.28, "r²SCAN+rVV10": 1.63, "optB88-vdW": 1.34, "RPBE": 1.39, "range": "0.35 eV, 25% of their mean size (0.35 eV without RPBE)"}, "reaction_energy_eV": {"rev-vdW-DF2": 0.02, "r²SCAN+rVV10": 0.33, "optB88-vdW": 0.09, "RPBE": 0.13, "range": "0.31 eV, 218% of their mean size (0.31 eV without RPBE)", "signs": "too near zero to tell"}, "rates": {"about": "By transition-state theory, at kT/h over the highest in free energy of the top and the two sides, with no tunnelling, diffusion or count of equivalent paths. Where two fragments meet, a constant is per site, and is to be multiplied by both coverages. The adsorbate's atoms vibrate harmonically on a rigid slab, with imaginary modes and those under 50 cm⁻¹ raised to that, which understates the entropy of what is loosely bound.", "°C": [200, 300, 400], "forward": {"rev-vdW-DF2_zero_point_change_to_the_top_eV": -0.2, "rev-vdW-DF2_prefactor_over_the_top_at_300_°C_per_s": "9.1e+12", "log10_rate_constant_per_s": {"rev-vdW-DF2": [1.4, 3.5, 5.0], "r²SCAN+rVV10": [-2.3, 0.4, 2.3], "optB88-vdW": [0.8, 3.0, 4.5], "RPBE": [0.3, 2.5, 4.1], "range": [3.7, 3.1, 2.7], "range_without_RPBE": [3.7, 3.1, 2.7]}}, "backward": {"rev-vdW-DF2_zero_point_change_to_the_top_eV": 0.01, "rev-vdW-DF2_prefactor_over_the_top_at_300_°C_per_s": "8.4e+12", "log10_rate_constant_per_s": {"rev-vdW-DF2": [-0.6, 1.8, 3.5], "r²SCAN+rVV10": [-1.1, 1.4, 3.1], "optB88-vdW": [-0.5, 1.8, 3.5], "RPBE": [-0.6, 1.8, 3.4], "range": [0.6, 0.4, 0.4], "range_without_RPBE": [0.6, 0.4, 0.4]}}}, "in_rev-vdW-DF2": {"apart": {"Mo(NH2)Cl4*": "Mo to 4 Mo; Cl to 1 Mo (×3); N to 1 Mo", "Mo(NH)Cl4*": "Mo to 4 Mo; Cl to 1 Mo (×3); N to 1 Mo", "H*": "H to 4 Mo"}, "along_the_path": {"before": {"eV_against_the_top_on_the_structures_mesh": -1.21, "parting_N6–H7_Å": 1.03, "bonded": "Mo to 4 Mo; Cl to 1 Mo (×3); N to 1 Mo"}, "top": {"eV_against_the_top_on_the_structures_mesh": 0.0, "parting_N6–H7_Å": 1.38, "bonded": "Mo to 4 Mo; Cl to 1 Mo (×3); N to 1 Mo; H to 1 Mo"}, "after": {"eV_against_the_top_on_the_structures_mesh": -1.23, "parting_N6–H7_Å": 2.84, "bonded": "Mo to 4 Mo; Cl to 1 Mo (×3); N to 1 Mo; H to 4 Mo"}}, "at_the_top": {"bonds_to_the_slab_Å": {"Mo1–Mo(s)": [2.86, 2.89, 2.98, 3.1], "Cl2–Mo(s)": [2.44], "Cl3–Mo(s)": [2.43], "Cl5–Mo(s)": [2.42], "N6–Mo(s)": [2.07], "H7–Mo(s)": [1.91]}, "own_bonds_Å": {"Mo1–Cl2": 2.52, "Mo1–Cl3": 2.44, "Mo1–Cl4": 2.39, "Mo1–Cl5": 2.47, "Mo1–N6": 1.93, "N6–H8": 1.03}, "bader_charge_e": -1.41, "bader_charges_e": {"Mo1": 1.38, "Cl2": -0.55, "Cl3": -0.53, "Cl4": -0.54, "Cl5": -0.53, "N6": -1.06, "H7": 0.01, "H8": 0.4}, "work_function_eV": {"clean": 4.15, "with_it": 5.39}, "d_band_centre_of_the_bonded_atoms_when_clean_eV": -0.3, "largest_move_of_a_slab_atom_Å": 0.23, "wavenumbers_cm-1": "1285i 63 70 102 111 139 144 153 162 201 227 239 260 271 283 296 327 432 602 613 702 984 1371 3359", "structure_Å": "Mo1 0.00 0.00 1.87; Cl2 1.81 1.71 2.20; Cl3 -1.61 1.81 2.18; Cl4 -0.16 -0.16 4.25; Cl5 1.83 -1.62 2.20; N6 -1.31 -1.41 1.83; H7 -2.52 -1.66 1.20; H8 -1.46 -2.07 2.59; Mo(s) 1.67 1.56 -0.23; Mo(s) -1.29 -1.42 -0.25; Mo(s) 1.64 -1.36 -0.20; Mo(s) -1.23 1.58 -0.21"}}, "doubts": ["Some of these results are doubtful; see the notes after them."], "notes_on_the_results": {"doubts": ["Mo(NH2)Cl4* has a moment in r²SCAN+rVV10 that differs from rev-vdW-DF2's by over 2 μB, so that energy may include the slab's own magnetism."]}, "run_times": ["a search for a fragment's poses with the learned potential PET-MAD (116 atoms): 889 s on 16 vCPUs (AMD EPYC).", "a search for a step's saddles with the learned potential PET-MAD (116 atoms): 622 s on 16 vCPUs (Intel Xeon).", "rev-vdW-DF2 search for a saddle and its ends in our DFT code, with the learned potential PET-MAD choosing the steps (116 atoms): 2,032 s on 16 vCPUs (Intel Xeon).", "rev-vdW-DF2 relaxation of a slab in our DFT code (108 atoms): 56 s on 16 vCPUs (AMD EPYC).", "rev-vdW-DF2 single point on a slab in our DFT code, with a search for lower electronic states, 3 runs (108 to 116 atoms): 31 to 1,487 s each on 16 vCPUs (AMD EPYC, Intel Xeon).", "r²SCAN+rVV10 single point on a slab in our DFT code, with a search for lower electronic states, 2 runs (108 to 116 atoms): 227 to 477 s each on 16 vCPUs (AMD EPYC, Intel Xeon).", "optB88-vdW single point on a slab in our DFT code, with a search for lower electronic states, 2 runs (108 to 116 atoms): 95 to 224 s each on 16 vCPUs (AMD EPYC, Intel Xeon).", "RPBE single point on a slab in our DFT code, with a search for lower electronic states, 2 runs (108 to 116 atoms): 122 to 133 s each on 16 vCPUs (Intel Xeon).", "searches for saddles and their ends with a learned potential, and not DFT (116 atoms): 13 s on one shared H100.", "rev-vdW-DF2 force constants of an adsorbate by finite differences in our DFT code, 2 runs (116 atoms): 455 to 481 s each on 16 vCPUs (AMD EPYC)."]}